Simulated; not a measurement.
{"formula": "SrIn2S4", "space_group": "Cmcm", "property": "Bader charges", "method": {"name": "r²SCAN, with Bader's analysis of the density", "program": "our DFT code", "known_error": "In our tests on over 100 crystals, our DFT code's and VASP's mean charges of an element differed by 0.01 e in the median, and by about 0.3 e at most, in perchlorates, where our DFT code's match a calculation with all the electrons."}, "notes": ["Sites are numbered by element in the order of the structure's list, and are given only where an element's atoms differ by 0.05 e or more.", "A Bader charge is not an oxidation state: in a salt it's usually smaller, and in an alloy it also counts how the atoms share the space.", "Our own script averages the atoms' charges, and gives any maximum of the density on a bond between two like atoms of a non-metal or metalloid to those atoms.", "The remaining notes are on the crystal's structure and ground state.", "The gap in r²SCAN is typically 20 to 30% too narrow, by our tests."], "values": {"mean_charges_e": {"Sr": 1.55, "In": 1.44, "S": -1.11}, "charges_of_unlike_sites_e": {"S1": -1.15, "S2": -1.1, "S3": -1.09}, "mean_basin_volumes_Å3": {"Sr": 18.1, "In": 15.6, "S": 27.6}}, "structure": {"cell": {"a": 3.945, "b": 12.85, "c": 12.597}, "sites": [["Sr", "4c", 0, 0.1058, 0.25], ["In", "8f", 0, 0.3612, 0.0674], ["S", "4a", 0, 0, 0], ["S", "4c", 0, 0.4405, 0.25], ["S", "8f", 0, 0.2743, 0.6126]], "relaxed_in": "r²SCAN", "starting_structure": "a calculated one from the Alexandria database"}, "ground_state": {"method": "r²SCAN", "program": "our DFT code", "energy_above_hull_meV_per_atom": 50, "magnetic_order": "none"}, "notes_on_the_results": {"notes": ["The remaining notes are on the crystal's structure and ground state.", "The crystal lies 50 meV per atom above another structure of this formula, a measured one (COD 8104369) in space group Fddd."]}, "run_times": {"this_property": ["Our DFT code, r²SCAN single point with Bader charges (14 atoms, 180 k-points): 28 s on 4 vCPUs (AMD EPYC)."]}}